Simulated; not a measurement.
{"formula": "Zr6MoIn5", "space_group": "P2/m", "property": "plasma frequency and Fermi velocity", "method": {"name": "r²SCAN", "program": "The DFT code and BoltzTraP2 26.3.1", "known_error": "In our tests on 28 metals, its plasma frequencies missed the measured ones by 13% in the median and were mostly too high, most of all in the magnets Fe and FeSn, at 1.7 and 2.6 times the measured."}, "notes": ["BoltzTraP2 interpolated the bands from 605 irreducible k-points. The sums over the Fermi surface are at 300 K, without spin–orbit coupling. The plasma frequency is Drude's, unscreened. All electrons are taken to have one mean free path λ, which isn't calculated. Correlations that make electrons heavier are left out."], "values": {"plasma_frequency_eV": 2.45, "rms_fermi_velocity_1e5_m_per_s": 2.6, "resistivity_times_mean_free_path_1e-16_ohm_m2": 22.9, "lowest_plasma_frequency_eV": 2.29, "highest_plasma_frequency_eV": 2.54, "resistivity_times_mean_free_path_along_best_axis_1e-16_ohm_m2": 20.5, "resistivity_times_mean_free_path_along_worst_axis_1e-16_ohm_m2": 25.9}, "structure": {"cell": {"a": 5.288, "b": 6.377, "c": 7.63, "beta": 94.26}, "sites": [["Zr", "2i", 0, 0.2438, 0], ["Zr", "4o", 0.3484, 0.2437, 0.6794], ["Mo", "1d", 0.5, 0, 0], ["In", "1e", 0.5, 0.5, 0], ["In", "2m", 0.1657, 0, 0.3319], ["In", "2n", 0.1582, 0.5, 0.3419]], "relaxed_in": "r²SCAN", "starting_structure": "a calculated one from the Alexandria database"}, "ground_state": {"method": "r²SCAN", "program": "dft", "energy_above_hull_meV_per_atom": 46, "magnetic_order": "none"}, "notes_on_the_results": {"notes": ["The plasma frequency is 2.54 eV at 25° from the normal to the bc plane, 2.51 along b and 2.29 at 9° from [10−1], with a root mean square of 2.45. On their own k-mesh, these sums have 0.72 states per eV and atom at the Fermi level.", "The resistivity times λ is 20.5 × 10⁻¹⁶ Ω m² at 21° from [101], 22.8 along b and 25.9 along [10−1], with a harmonic mean of 22.9."]}, "run_times": {"this_property": ["r²SCAN single point with band energies, 5 runs (12 atoms, 168 k-points): from 12 s (bands at 93 k-points) to 43 s (bands at 605 k-points) on 16 vCPUs, summing to 2.2 min.", "BoltzTraP2, band interpolation and Boltzmann transport, 3 runs (12 atoms, 7 bands): from 3 s (93 irreducible k-points) to 5 s (605 irreducible k-points) on 4 vCPUs (AMD EPYC), summing to 11 s.", "Together these used 37 vCPU-minutes."]}}